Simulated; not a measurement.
{"formula": "Ti4O7", "space_group": "P1", "property": "Bader charges", "method": {"name": "r²SCAN+U (U = 1.4 eV on Ti), with Bader's analysis of the density", "program": "our DFT code", "known_error": "In our tests on over 100 crystals, our DFT code's and VASP's mean charges of an element differed by 0.01 e in the median, and by about 0.3 e at most, in perchlorates, where our DFT code's match a calculation with all the electrons."}, "notes": ["Sites are numbered by element in the order of the structure's list, and are given only where an element's atoms differ by 0.05 e or more.", "A Bader charge is not an oxidation state: in a salt it's usually smaller, and in an alloy it also counts how the atoms share the space.", "Our own script averages the atoms' charges, and gives any maximum of the density on a bond between two like atoms of a non-metal or metalloid to those atoms.", "The remaining notes are on the crystal's structure and ground state.", "r²SCAN+U can choose the wrong magnetic order, or give one to a crystal that really has none.", "A U can give moments to a compound with one d electron that really has none, as it does the metal SrVO₃, and VO₂, whose ions really pair.", "With a U, an order of the d orbitals can distort a crystal far more than it really does."], "caution": "The crystal's structure or ground state is in some doubt; see the notes after the results.", "values": {"mean_charges_e": {"Ti": 2.23, "O": -1.27}, "charges_of_unlike_sites_e": {"Ti1": 2.32, "Ti2": 2.34, "Ti3": 2.33, "Ti4": 2.14, "Ti5": 2.09, "Ti6": 2.1, "Ti7": 2.34, "Ti8": 2.34, "Ti9": 2.35, "Ti10": 2.13, "Ti11": 2.11, "Ti12": 2.39, "Ti13": 2.12, "Ti14": 2.36, "Ti15": 2.14, "Ti16": 2.11, "O1": -1.35, "O2": -1.34, "O3": -1.25, "O4": -1.26, "O5": -1.31, "O6": -1.32, "O7": -1.32, "O8": -1.31, "O9": -1.26, "O10": -1.25, "O11": -1.33, "O12": -1.32, "O13": -1.31, "O14": -1.29, "O15": -1.27, "O16": -1.28, "O17": -1.22, "O18": -1.25, "O19": -1.23, "O20": -1.22, "O21": -1.22, "O22": -1.23, "O23": -1.25, "O24": -1.23, "O25": -1.27, "O26": -1.23, "O27": -1.3, "O28": -1.3}, "mean_basin_volumes_Å3": {"Ti": 7.5, "O": 12.6}}, "structure": {"cell": {"a": 5.661, "b": 7.13, "c": 12.527, "alpha": 94.59, "beta": 95.23, "gamma": 108.78}, "sites": [["Ti", "1a", 0, 0, 0], ["Ti", "1a", 0.0003, 0.5053, 0.5045], ["Ti", "1a", 0.014, 0.0053, 0.5047], ["Ti", "1a", 0.017, 0.5071, 0.0072], ["Ti", "1a", 0.3769, 0.3905, 0.4007], ["Ti", "1a", 0.3848, 0.8895, 0.9011], ["Ti", "1a", 0.3897, 0.8901, 0.4019], ["Ti", "1a", 0.3955, 0.3942, 0.9036], ["Ti", "1a", 0.475, 0.7848, 0.1389], ["Ti", "1a", 0.4785, 0.2968, 0.6395], ["Ti", "1a", 0.481, 0.7945, 0.6367], ["Ti", "1a", 0.482, 0.2801, 0.1382], ["Ti", "1a", 0.911, 0.5987, 0.2697], ["Ti", "1a", 0.9153, 0.5959, 0.7664], ["Ti", "1a", 0.9179, 0.1028, 0.774], ["Ti", "1a", 0.9216, 0.0996, 0.2678], ["O", "1a", 0.0156, 0.3893, 0.3458], ["O", "1a", 0.0254, 0.8812, 0.8465], ["O", "1a", 0.1057, 0.6492, 0.6449], ["O", "1a", 0.1174, 0.1462, 0.1417], ["O", "1a", 0.1652, 0.3014, 0.5352], ["O", "1a", 0.1823, 0.8084, 0.0395], ["O", "1a", 0.218, 0.5847, 0.8691], ["O", "1a", 0.2244, 0.0835, 0.3682], ["O", "1a", 0.2894, 0.246, 0.7664], ["O", "1a", 0.2906, 0.7438, 0.2628], ["O", "1a", 0.3626, 0.006, 0.5613], ["O", "1a", 0.3746, 0.5109, 0.0642], ["O", "1a", 0.3956, 0.6626, 0.477], ["O", "1a", 0.4086, 0.1676, 0.9814], ["O", "1a", 0.5405, 0.4318, 0.2763], ["O", "1a", 0.5635, 0.9524, 0.7847], ["O", "1a", 0.5844, 0.077, 0.1841], ["O", "1a", 0.607, 0.5942, 0.6935], ["O", "1a", 0.6665, 0.3852, 0.508], ["O", "1a", 0.6694, 0.878, 0.0082], ["O", "1a", 0.73, 0.5163, 0.9025], ["O", "1a", 0.7341, 0.0125, 0.4023], ["O", "1a", 0.7888, 0.8026, 0.2152], ["O", "1a", 0.8081, 0.3199, 0.7234], ["O", "1a", 0.8262, 0.4403, 0.1211], ["O", "1a", 0.848, 0.9603, 0.6203], ["O", "1a", 0.9877, 0.7378, 0.4309], ["O", "1a", 0.9971, 0.2342, 0.9312]], "relaxed_in": "r²SCAN+U (U = 1.4 eV on Ti)", "starting_structure": "a calculated one from the Alexandria database"}, "ground_state": {"method": "r²SCAN+U", "program": "our DFT code", "energy_above_hull_meV_per_atom": 4, "magnetic_order": "ferrimagnetic", "kind_of_order_is_decided_in_this_method": false}, "notes_on_the_results": {"notes": ["The remaining notes are on the crystal's structure and ground state.", "The crystal's relaxation began in space group P-1 with 44 atoms in the primitive cell, and didn't keep that symmetry.", "Learned potentials relaxed some other structures of this formula and put them higher, and DFT didn't calculate them, so one may still be lower.", "Against the structure on which the magnetic orders were first compared, the lowest one's relaxation shifts atoms by up to 0.10 Å."]}, "run_times": {"this_property": ["Our DFT code, r²SCAN+U single point with Bader charges (44 atoms, 100 k-points, spin-polarised): 6.2 min on 16 vCPUs (AMD EPYC)."]}}